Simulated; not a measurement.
{"formula": "Ag5BiF8", "space_group": "I-4m2", "property": "relaxed structure and formation energy", "method": {"name": "r²SCAN", "program": "dft", "known_error": "On oxides and halides in our tests, it missed measured formation enthalpies by 0.07 eV per atom and volumes by 1% on average. Its competing phases and elements may have used any of our builds. Put on one zero, their energies agreed within 0.13 meV per atom in nine of ten, but about one magnetic run in fifty ended in another state."}, "notes": ["The values with spin–orbit coupling rest on a further run, with no atom moved. All the others leave it out. In our tests on four compounds of Pb, formation energies lay 0.12 eV per atom below measured enthalpies on average without the coupling, and 0.03 below with it.", "The hull is built from a list of measured and predicted phases of these elements, in the same method. Most of those were relaxed by a learned potential and then loosely by DFT, which in a few left the potential's cell as it was.", "In our tests the cohesive energies of 22 transition metals missed by 0.4 eV per atom on average, and a compound carries its elements' errors in proportion.", "Without spin–orbit coupling, which lowers free atoms of Tl, Pb, Bi and Po, the cohesive energy is too high.", "A label such as Ag1 counts that element's sites, in the structure's order.", "The formation energy is relative to fcc Ag, rhombohedral Bi and F₂ molecules.", "r²SCAN puts Cu's and Ag's filled d levels too high, so such a compound's gap is typically 1 to 2 eV too narrow, and can close."], "caution": "Some of these results are doubtful; see the notes after them.", "values": {"formation_energy_eV_per_atom": -1.571, "energy_above_hull_meV_per_atom": 7, "cohesive_energy_eV_per_atom": 3.26, "band_gap_eV": 1.84, "gap_is_direct": false, "least_direct_gap_eV": 2.18, "density_g_per_cm3": 7.21, "volume_Å3_per_atom": 14.82, "magnetic_order": "none", "formation_energy_with_spin_orbit_eV_per_atom": -1.524, "band_gap_with_spin_orbit_eV": 1.79, "least_direct_gap_with_spin_orbit_eV": 2.12, "dimensions_of_bonding": 3, "is_polar": false, "nearest_neighbours_Å": {"Bi–F": 2.32, "Ag–F": 2.37}, "neighbours": {"Ag1": "4 F at 2.37 Å and 4 Ag at 3.06 Å [AgF₄ square]", "Ag2": "6 F at 2.38 to 2.60 Å and 3 Ag (2 at 2.90 and 1 at 3.06 Å)", "Bi": "8 F (4 at 2.32 and 4 at 2.39 Å) [BiF₈ triangular dodecahedron]", "F1": "1 Bi at 2.32 Å and 3 Ag (2 at 2.42 and 1 at 2.44 Å)", "F2": "4 Ag (1 at 2.37, 1 at 2.38 and 2 at 2.60 Å) and 1 Bi at 2.39 Å"}, "shortest_distances_of_other_pairs_Å": {"Ag–Bi": 3.65}, "lowest_mixture_of_other_formulas": [{"formula": "AgF", "space_group": "P6_3/mmc", "share_of_atoms": 0.679, "formation_energy_eV_per_atom": -1.159, "structure_is_from": "our own calculations"}, {"formula": "AgBi4F13", "space_group": "I-4", "share_of_atoms": 0.321, "formation_energy_eV_per_atom": -2.462, "structure_is_by_analogy": true}], "energy_above_that_mixture_meV_per_atom": 7}, "structure": {"cell": {"a": 7.478, "c": 7.419}, "sites": [["Ag", "2a", 0, 0, 0], ["Ag", "8i", 0.249, 0, 0.328], ["Bi", "2c", 0, 0.5, 0.25], ["F", "8i", 0.2051, 0, 0.6539], ["F", "8i", 0.3168, 0, 0.0143]], "relaxed_in": "r²SCAN", "before_relaxation": {"source": "a calculated one from the Alexandria database", "space_group": "I-4m2", "cell": {"a": 7.616, "c": 7.524}, "sites": [["Ag", "2a", 0, 0, 0], ["Ag", "8i", 0.2483, 0, 0.3278], ["Bi", "2c", 0, 0.5, 0.25], ["F", "8i", 0.2086, 0, 0.6538], ["F", "8i", 0.3161, 0, 0.0132]]}}, "notes_on_the_results": {"notes": ["A learned potential took the relaxation's first steps, and DFT finished it. Its relaxation looked for no distortion of lower symmetry, except any that an order of spins or orbitals brings. A separate calculation of its harmonic phonons, in the same method, gave an imaginary mode. That may mean that the crystal would distort at 0 K. These values are for the structure as given.", "Through its 4 F, Ag1 shares corners with 12 Ag (Ag–F–Ag 80 to 123°) and 4 Bi. Through its 6 F, Ag2 shares a face with 1 Bi, edges with 6 Ag, and corners with 3 Ag (Ag–F–Ag 80 to 123°) and 3 Bi. Through its 8 F, Bi shares faces with 4 Ag, and corners with 16 Ag.", "Another structure of this formula, one built by analogy with a form of TlAg₅F₈, in space group I-4, lies 6 meV per atom below the crystal. That structure has a formation energy of −1.577 eV per atom and 14.0 Å³ per atom, and is listed with 14 atoms in its primitive cell. On its own mesh of k-points, that structure's gap is 2.1 eV in r²SCAN.", "The AgF in the mixture lies 20 meV per atom below a measured form, which is in space group Fm-3m (COD 9008598).", "The relaxed crystal is itself among the listed phases, one from Alexandria.", "No moments survive from a start with parallel spins.", "The band gap is indirect, from the zone-boundary point k = (1, 0, 0) to Γ. The least direct gap lies at a point near k = (0, 0, 0.17). Here k is in the reciprocal axes of the conventional cell."]}, "run_times": {"relaxation_and_ground_state": ["The learned potential PET-MAD, first guess at the structure, which DFT may not use (14 atoms): 12 s on 4 vCPUs (AMD EPYC).", "r²SCAN single point, 3 runs (14 atoms): from 7 s (3×3×3 k-mesh) to 17 s (192 k-points) on 4 vCPUs (AMD EPYC), summing to 37 s.", "r²SCAN relaxation (14 atoms, 45 k-points, 6 steps): 17 s on 4 vCPUs (AMD EPYC).", "r²SCAN single point with band energies, 2 runs (14 atoms, 45 k-points): 15 s (bands at 17 k-points) and 16 s (bands at 36 k-points) on 4 vCPUs (AMD EPYC).", "r²SCAN+SOC single point with band energies (14 atoms, 3×3×3 k-mesh, bands at 12 k-points): 13 s on 16 vCPUs (AMD EPYC).", "Together these used 9.9 vCPU-minutes."]}}